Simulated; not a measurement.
{"formula": "GaTa2F11", "space_group": "Ibam", "property": "spin–orbit splittings at the band edges", "method": {"name": "r²SCAN with spin–orbit coupling", "program": "dft", "known_error": "In our tests on 11 semiconductors with no atom heavier than tellurium, r²SCAN's split-off energies were typically 5% under the measured ones (in Carrier and Wei, arXiv:cond-mat/0403409), while its gaps are usually too narrow, and its spin splittings have had only one test against measurement (Sakano et al., arXiv:1205.3005)."}, "notes": ["The bands, and so the gap, were made self-consistent with spin–orbit coupling, with no atom moved.", "The crystal has an inversion, which with time reversal keeps every level twofold, so no band's spins are split.", "Coordinates of k are in the reciprocal axes of the conventional cell.", "The remaining notes are on the crystal's structure and ground state.", "The gap of a halide in r²SCAN is typically 25 to 35% too narrow, by our tests.", "With spin–orbit coupling a gap in r²SCAN is usually too narrow, so it needn't be nearer the real one than the gap without."], "structure": {"cell": {"a": 7.853, "b": 10.097, "c": 11.927}, "sites": [["Ga", "4a", 0, 0, 0.25], ["Ta", "8j", 0.1143, 0.3144, 0], ["F", "4d", 0.5, 0, 0], ["F", "8j", 0.1342, 0.7103, 0], ["F", "16k", 0.0993, 0.181, 0.1115], ["F", "16k", 0.2376, 0.4038, 0.1129]], "relaxed_in": "r²SCAN", "starting_structure": "a calculated one from the Alexandria database"}, "values": {"r²SCAN_gap_without_the_coupling_eV": 3.76, "r²SCAN_gap_with_the_coupling_eV": 3.64, "valence_top_at": "zone-boundary point k = (0, 0, 1)", "conduction_bottom_at": "Γ", "valence_spin_splitting_meV": 0, "valence_spin_splitting_coefficient_α_eV_Å": 0, "conduction_spin_splitting_meV": 0, "conduction_spin_splitting_coefficient_α_eV_Å": 0}, "ground_state": {"method": "r²SCAN", "program": "dft", "energy_above_hull_meV_per_atom": 58, "magnetic_order": "none"}, "notes_on_the_results": {"notes": ["Without the coupling, neither edge is a threefold level that lies clear of the other bands, so no split-off energy is given."]}, "run_times": {"this_property": ["r²SCAN+SOC single point with band energies (28 atoms, 3×3×3 k-mesh, with a search for the band edges over many further k-points): 18 s on 16 vCPUs (AMD EPYC)."]}}